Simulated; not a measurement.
{"formula": "Li2TaO3", "space_group": "C2/m", "property": "spin–orbit splittings at the band edges", "method": {"name": "r²SCAN with spin–orbit coupling", "program": "dft", "known_error": "In our tests on 11 semiconductors with no atom heavier than tellurium, r²SCAN's split-off energies were typically 5% under the measured ones (in Carrier and Wei, arXiv:cond-mat/0403409), while its gaps are usually too narrow, and its spin splittings have had only one test against measurement (Sakano et al., arXiv:1205.3005)."}, "notes": ["The bands, and so the gap, were made self-consistent with spin–orbit coupling, with no atom moved.", "The crystal has an inversion, which with time reversal keeps every level twofold, so no band's spins are split.", "Coordinates of k are in the reciprocal axes of the conventional cell."], "structure": {"cell": {"a": 5.231, "b": 8.78, "c": 5.247, "beta": 108.02}, "sites": [["Li", "2a", 0, 0, 0], ["Li", "2d", 0, 0.5, 0.5], ["Li", "4g", 0, 0.3443, 0], ["Ta", "4h", 0, 0.15, 0.5], ["O", "4i", 0.2545, 0, 0.765], ["O", "8j", 0.2365, 0.1743, 0.274]], "relaxed_in": "r²SCAN", "starting_structure": "a calculated one from the Alexandria database"}, "values": {"r²SCAN_gap_without_the_coupling_eV": 0.68, "r²SCAN_gap_with_the_coupling_eV": 0.68, "valence_top_at": "zone-boundary point k = (0, 0, 0.5)", "conduction_bottom_at": "near k = (0.5, 0.49, −0.5)", "valence_spin_splitting_meV": 0, "valence_spin_splitting_coefficient_α_eV_Å": 0, "conduction_spin_splitting_meV": 0, "conduction_spin_splitting_coefficient_α_eV_Å": 0}, "ground_state": {"method": "r²SCAN", "program": "dft", "energy_above_hull_meV_per_atom": 103, "magnetic_order": "none"}, "notes_on_the_results": {"notes": ["Without the coupling, neither edge is a threefold level that lies clear of the other bands, so no split-off energy is given.", "The remaining notes are on the crystal's structure and ground state.", "At its size, the gap in r²SCAN is typically 20 to 40% too narrow, by our tests, and can be under half the real one."]}, "run_times": {"this_property": ["r²SCAN+SOC single point with band energies (12 atoms, 135 k-points, with a search for the band edges over many further k-points): 14 s on 16 vCPUs (AMD EPYC)."]}}